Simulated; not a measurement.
{"title": "HCl breaking the Ge–Ge back bond of (*Ge)₂GeCl₂, on Ge(111), with one H on each top Ge atom (after 1 HCl)", "sort": "cleavage of a back bond", "process": "chemical etching, by neutral molecules or atoms in a vacuum, with no ions, light or solvent", "equation": "(*Ge)₂GeCl₂ + HCl(g) → (*Ge)GeCl₃ + *GeH", "notation": "A star marks an atom that is bound to the rest of the solid, a dot a dangling bond, and (g) one molecule or atom in the gas.", "surface": "Ge(111), with one H on each top Ge atom. On the reacting Ge atom, Cl took the place of H. The surface had already been through (*Ge)₃GeCl + HCl(g) → (*Ge)₂GeCl₂ + *GeH. Each earlier step gave the lowest such product that a search found, whatever its barrier.", "molecules": ["HCl, hydrogen chloride"], "series": [{"series": "A molecule breaks one of a surface atom's bonds (the proton's relay: none; the surface: Ge(111), with one H on each top Ge atom; the site: 1; the bond: to *Ge (a back bond); the atom's end groups: Cl₂; the atom's bonds to the solid: 2; the earlier steps: 1 × HCl)", "what_changes": "the etchant", "here": "HCl"}, {"series": "A molecule breaks one of a surface atom's bonds (the etchant: HCl; the proton's relay: none; the atom's end groups: Cl₂; the atom's bonds to the solid: 2; the earlier steps: 1 × HCl; the kind of bond: one to the solid)", "what_changes": "the surface and its site, and where an atom has unlike bonds the one that breaks", "here": "Ge(111), with one H on each top Ge atom; site 1; (*Ge)₂GeCl₂; bond to *Ge (a back bond)"}, {"series": "A molecule breaks one of a surface atom's bonds (the etchant: HCl; the proton's relay: none; the surface: Ge(111), with one H on each top Ge atom; the site: 1; the atom's end groups at first: Cl; the kind of bond: one to the solid; the earlier steps' gas: HCl)", "what_changes": "the number of earlier steps on that atom", "here": "1, (*Ge)₂GeCl₂, bond to *Ge (a back bond)"}, {"series": "A molecule breaks one of a surface atom's bonds (the etchant: HX; the proton's relay: none; the surface: Ge(111), with one H on each top Ge atom; the site: 1; the bond: to *Ge (a back bond); the atom's end groups: X₂; the atom's bonds to the solid: 2; the earlier steps: 1 × HX)", "what_changes": "the halogen X", "here": "Cl"}], "method": {"slab": "The slab was cut from the bulk crystal, with 3 bilayers and an H-capped back. The lowest bilayer and its H are held. For this record DFT relaxed all but the 27 held atoms of the slab's 74 (Ge₅₄H₁₈Cl₂), in a periodic cell of 12.00 by 12.00 Å at 120° (1.25 nm²) that is 27.5 Å high. The cell's sides and the held atoms' places were set beforehand, with our DFT code, another plane-wave PAW code.", "dft": "Plane-wave PAW DFT in VASP 6.6.1, with a cutoff of 500 eV, a 2×2 mesh of k-points shifted from Γ by 0.5 and 0.5 of a step, Gaussian smearing of 0.01 eV and a dipole correction. Each gas is one molecule in a box, at the same cutoff. The PAW datasets are VASP's Cl_h, Ge_GW, Ge_d and H_GW, whose projectors are applied in real space on slabs. Of an element's two, the one with the d shell as valence is for its atoms in the bonds that the search named, those that leave, those bound to N, O or F before the step, and a gas's. Structures were converged on r²SCAN+rVV10's own forces, to 0.03 eV/Å unless a doubt says otherwise, by our optimiser, in which a learned potential only chooses the next point. Each energy is then a single point from a fresh start, with its total moment held at a whole number. Where a closed shell on a slab had orbitals that polarise easily, or a narrow gap, a start with opposed moments was tried too, and a triplet if that won, if the gap was narrow or, in r²SCAN+rVV10, if one atom had filled and empty levels close together. A molecule with a small gap was tried at other total moments. Other methods began from r²SCAN+rVV10's moments, and on a slab kept an open shell's total. The lowest state is given, and that search can miss a lower one. The values in HSE06-D3(BJ), rev-vdW-DF2 and RPBE are such single points on r²SCAN+rVV10's structures, and not those methods' own minima or saddles. RPBE has no dispersion term, so can put a state that dispersion binds, as it does a large adsorbed molecule, far too high. Short launches in RPBE start each run, seed its spins, and print the charges of r²SCAN+rVV10's orbitals, which they then hold still. Their energies and forces, of which VASP can warn, aren't used. HSE06's exact exchange is on VASP's coarser grid (PRECFOCK = Fast), which by an estimate puts about 1% of such cases off by 0.02 to 0.05 eV, or over 10% of a small value.", "search": "Paths were searched with the potential PET-MAD (PET-MAD-S 1.6, learned from r²SCAN without spin), with D3(BJ) added. From 2 choices of reacting atoms it relaxed 96 poses with the bonds half made, tried to climb from 2 of them to saddles, and drove the bonds from 26 other starts, and found 3 paths, repeats included. 2 of the lowest paths were then tried in DFT. The record gives one that runs downhill from the gas if there is one, and otherwise the lowest, preferring those without side reactions. Each saddle has a negative curvature in DFT, and was followed down on both sides. A lower path, or another reaction altogether, may exist. Any barrier between the gas and the path's start wasn't searched for in DFT. Beside those counts, a second search from 22 new starts, with another learned potential, offered DFT one further path. The path that is given came from it. The lowest product was also sought by a second search, from new starts.", "clusters": "A value “on a cluster” is the slab's in HSE06-D3(BJ), plus the named method's less HSE06-D3(BJ)'s on H13Cl3Ge6, which is cut from each structure around the reacting atoms, with H on its 10 cut bonds. A gas is its own cluster. Those runs are PySCF's, all-electron and scalar-relativistic (X2C), with density fitting and no counterpoise correction. The functionals are in x2c-TZVPPall with added diffuse functions, and the VV10 and rVV10 terms are evaluated on densities that were converged without them. Whatever the cluster leaves out, such as most of a molecule's binding by dispersion, stays the hybrid's. As a test of the cut, the change from r²SCAN+rVV10 to HSE06-D3(BJ) in the barrier differs by 0.03 eV between cluster and slab, or 2% of that value. In six steps of deposition, ωB97M-V's values on a cluster lay a mean 0.07 eV (6%) from its values on the whole slab in our DFT code, mostly binding more, and 0.19 eV (25%) for one adsorption.", "zero_point_terms": "They are harmonic, from the vibrations of 12 atoms at and around the reacting bonds, with all the others held. DFT's are from central differences of 0.03 Å, which soften the turning of an X–H, so that a free H₂'s or HF's reads up to about 200i cm⁻¹. "}, "known_errors": ["Where 17 saddles from the same search were set against experiments, mostly for small molecules on silicon and metals, r²SCAN+rVV10's energy from the gas was off by 0.38 eV on average (70% of their mean size), and too low in 16. Against seven measured activation energies of eliminations from silanes, halodisilanes and germanes in the gas, r²SCAN+rVV10 with zero-point terms was off by 0.18 eV on average (8%), and missed our mark on the changes between like reactions (0.28 eV off, or about 100% of their mean size). On those molecules ωB97M-V (7%) and CCSD(T) (5%) met our marks. The highest step of one atom's removal didn't predict the measured activation energies of eight whole etches of Si and SiO₂, and missed our mark. Three of those, all by halogens or their atoms, had a stage for which no path to a stable product was found, and the other five were off by 0.8 eV on average (about 80%). These checks, and any counts of repeated searches, are from calculations in our DFT code, another code. The quickest 26 of 28 steps that were searched afresh in both codes had the same sort of outcome, though in one a search found only a part of the path. Their r²SCAN+rVV10 barriers and other energies differed by a mean 0.018 eV (under 2%), and by at most 0.05 eV but for two reaction energies (0.13 and 0.28 eV), whose searches probably found different products. The other 2 weren't compared.", "In a random 44 steps with a whole barrier, a harder search from another seed moved that by a mean 0.04 eV (3%), and lowered no highest saddle by over 0.05 eV, but in two it found only a barrier 0.3 or 0.5 eV (5 or 48%) higher. Of eight with a partial or stray path, it lowered one by 1.05 eV (75% of those barriers' mean). Of 11 with no barrier, it gave a saddle in one. ", "Energies are electronic ones, extrapolated to no smearing, with no zero-point, thermal or entropy terms and no spin–orbit coupling. They hold for this slab and coverage, and the slab's size wasn't varied for this case.", "A surface that earlier steps prepared may not be in its lowest form. "], "reacting_bonds": {"mechanism_searched": "The reacting Ge atom gains Cl, and the Ge atom from which it parts gains H.", "site_and_mechanism": "directly", "bonds_to_form": ["Ge46–Cl75", "Ge37–H76"], "bonds_to_break": ["Cl75–H76", "Ge46–Ge37"]}, "outcome": "One saddle was found on the path.", "values": [{"quantity": "barrier", "definition": "The energy of the saddle less that of the path's start.", "eV": {"r²SCAN+rVV10": 1.75, "HSE06-D3(BJ)": 1.96, "rev-vdW-DF2": 1.6, "RPBE": 1.91, "ωB97M-V on a cluster": 2.22}, "agreement": "The slab's 3 methods with dispersion span 0.36 eV, or 21% of r²SCAN+rVV10's value.", "zero_point_term_to_add_eV": {"r²SCAN+rVV10": -0.11}}, {"quantity": "saddle's energy from the gas", "definition": "The energy of the saddle less that of the reactants apart. It's negative where the saddle lies below the gas's level.", "eV": {"r²SCAN+rVV10": 1.49, "HSE06-D3(BJ)": 1.67, "rev-vdW-DF2": 1.34, "RPBE": 1.9, "ωB97M-V on a cluster": 1.97}, "agreement": "The slab's 3 methods with dispersion agree on the sign, and span 0.33 eV, or 22% of r²SCAN+rVV10's value. RPBE, without dispersion, has the same sign as r²SCAN+rVV10.", "zero_point_term_to_add_eV": {"r²SCAN+rVV10": -0.07}}, {"quantity": "reverse barrier", "definition": "The energy of the saddle less that of the path's end.", "eV": {"r²SCAN+rVV10": 1.5, "HSE06-D3(BJ)": 1.61, "rev-vdW-DF2": 1.35, "RPBE": 1.57, "ωB97M-V on a cluster": 1.97}, "agreement": "The slab's 3 methods with dispersion span 0.26 eV, or 17% of r²SCAN+rVV10's value.", "zero_point_term_to_add_eV": {"r²SCAN+rVV10": -0.12}}, {"quantity": "adsorption energy", "definition": "The energy of the path's start less that of the reactants apart. It's negative where the gas binds, before it reacts. Only places near the reacting sites were searched.", "eV": {"r²SCAN+rVV10": -0.26, "HSE06-D3(BJ)": -0.29, "rev-vdW-DF2": -0.26, "RPBE": -0.01, "ωB97M-V on a cluster": -0.25}, "agreement": "The slab's 3 methods with dispersion agree on the sign, and span 0.03 eV, or 12% of r²SCAN+rVV10's value.", "zero_point_term_to_add_eV": {"r²SCAN+rVV10": 0.04}}, {"quantity": "reaction energy", "definition": "The energy of the path's end less that of the reactants apart. It's negative where the step releases energy. The product is the minimum in which this path ends, and may not be the lowest.", "eV": {"r²SCAN+rVV10": -0.01, "HSE06-D3(BJ)": 0.06, "rev-vdW-DF2": -0.01, "RPBE": 0.33, "ωB97M-V on a cluster": -0.01}, "agreement": "The slab's 3 methods with dispersion lie on both sides of zero, and span 0.07 eV.", "zero_point_term_to_add_eV": {"r²SCAN+rVV10": 0.04}}], "rate_constants": {"about": "log₁₀ of rates in s⁻¹ over one saddle at one site, by harmonic transition-state theory. Each takes its method's energies, and r²SCAN+rVV10's quantum vibrations of the atoms that the zero-point terms cover, with those under 50 cm⁻¹ raised to that. The spread is that of the methods with dispersion. It isn't the whole error, since tunnelling, other paths, anharmonic motion and the other atoms' entropy are left out. None is given where a barrier is too low for the theory, or from a molecule that the method binds by under 3kT. They haven't been checked against measurements, and aren't rates of growth or etching.", "tables": [{"of": "From the gas over the saddle. It's for a free site and an ideal gas at 1 Torr, and holds while adsorbed molecules mostly desorb again. None is given where they would mostly fill the site.", "rates": [{"celsius": 25, "log10_per_second": {"r²SCAN+rVV10": -20.9, "HSE06-D3(BJ)": -23.9, "rev-vdW-DF2": -18.3, "RPBE": -27.8, "ωB97M-V on a cluster": -29.0}, "spread_in_decades": 10.7}, {"celsius": 250, "log10_per_second": {"r²SCAN+rVV10": -10.5, "HSE06-D3(BJ)": -12.2, "rev-vdW-DF2": -9.0, "RPBE": -14.4, "ωB97M-V on a cluster": -15.1}, "spread_in_decades": 6.1}, {"celsius": 600, "log10_per_second": {"r²SCAN+rVV10": -4.8, "HSE06-D3(BJ)": -5.8, "rev-vdW-DF2": -3.9, "RPBE": -7.2, "ωB97M-V on a cluster": -7.6}, "spread_in_decades": 3.7}]}, {"of": "From the path's start over the saddle. The molecule can desorb instead, so this doesn't rank gases by how readily they react.", "rates": [{"celsius": 25, "log10_per_second": {"r²SCAN+rVV10": -15.4, "HSE06-D3(BJ)": -18.9, "rev-vdW-DF2": -12.9, "RPBE": null, "ωB97M-V on a cluster": -23.4}, "spread_in_decades": 10.5}, {"celsius": 250, "log10_per_second": {"r²SCAN+rVV10": -3.5, "HSE06-D3(BJ)": -5.5, "rev-vdW-DF2": -2.1, "RPBE": null, "ωB97M-V on a cluster": -8.0}, "spread_in_decades": 5.9}, {"celsius": 600, "log10_per_second": {"r²SCAN+rVV10": null, "HSE06-D3(BJ)": 1.7, "rev-vdW-DF2": null, "RPBE": null, "ωB97M-V on a cluster": null}}]}, {"of": "Backwards from the path's end over the saddle.", "rates": [{"celsius": 25, "log10_per_second": {"r²SCAN+rVV10": -10.6, "HSE06-D3(BJ)": -12.3, "rev-vdW-DF2": -8.0, "RPBE": -11.6, "ωB97M-V on a cluster": -18.5}, "spread_in_decades": 10.5}, {"celsius": 250, "log10_per_second": {"r²SCAN+rVV10": -0.2, "HSE06-D3(BJ)": -1.2, "rev-vdW-DF2": 1.2, "RPBE": -0.8, "ωB97M-V on a cluster": -4.8}, "spread_in_decades": 6.0}, {"celsius": 600, "log10_per_second": {"r²SCAN+rVV10": 5.3, "HSE06-D3(BJ)": 4.7, "rev-vdW-DF2": 6.2, "RPBE": 5.0, "ωB97M-V on a cluster": 2.6}, "spread_in_decades": 3.6}]}]}, "notes": ["A separate search over sites and conformers found no product of this equation alone that lies more than 0.05 eV below this path's."], "states": {"about": "All of these are r²SCAN+rVV10's, unless a key names another method. An atom's number is its place in the cell, and a bonded neighbour is any atom within about 1.3 times the sum of the covalent radii, which at a saddle can be a mere contact. Energies count from the surface before the step, with any arriving gas far away. An imaginary wavenumber is from DFT's curvature along a direction that the optimiser's model gave, so its size is roughly a lower limit. Stiff vibrations are the harmonic ones above 1300 cm⁻¹, of the atoms around the reacting bonds alone. A slab's gap and edges are those of the whole thin slab at its k-points, surface states and underside included, so they aren't the material's own. Those points omit Γ, so they can overstate even the slab's gap, and serve only to compare states. Where a molecule has no bound empty level, its LUMO is a state of its box. The dipole is the whole cell's, and is positive where its positive end is on top. Bader's charges are left out where their basins were doubtful, and on a slab with covalent bonds between like atoms, where their signs can mislead. Hirshfeld's are on another scale, and are usually several times smaller. ", "in_order": [{"state": "the surface before the step", "is": "a minimum", "lengths_Å": {"Ge46–Ge37": 2.49}, "stiff_vibrations_per_cm": [2080, 2115], "bonded_neighbours_Å": {"Ge37": "Ge47 2.43, Ge52 2.44, Ge46 2.49, Ge28 2.49", "Ge46": "Cl73 2.20, Cl72 2.22, Ge39 2.48, Ge37 2.49"}, "hirshfeld_charges_e": {"Ge37": 0.01, "Ge46": 0.2}, "gap_eV": {"r²SCAN+rVV10": 1.52, "HSE06-D3(BJ)": 1.87}, "band_edges_from_the_vacuum_eV": {"r²SCAN+rVV10": {"highest_filled": -5.22, "lowest_empty": -3.7}, "HSE06-D3(BJ)": {"highest_filled": -5.4, "lowest_empty": -3.53}}, "dipole_e_Å": -0.34}, {"state": "the arriving gas", "is": "a molecule of HCl", "lengths_Å": {"Cl75–H76": 1.28}, "stiff_vibrations_per_cm": [2979], "bonded_neighbours_Å": {"Cl75": "H76 1.28", "H76": "Cl75 1.28"}, "hirshfeld_charges_e": {"Cl75": -0.11, "H76": 0.11}, "homo_lumo_gap_eV": {"r²SCAN+rVV10": 7.79, "HSE06-D3(BJ)": 8.3}}, {"state": "the path's start", "is": "a minimum", "energy_eV": -0.26, "lengths_Å": {"Ge46–Cl75": 4.72, "Ge37–H76": 3.94, "Cl75–H76": 1.29, "Ge46–Ge37": 2.48}, "stiff_vibrations_per_cm": [2105, 2137, 2727], "bonded_neighbours_Å": {"Ge37": "Ge47 2.43, Ge52 2.44, Ge46 2.48, Ge28 2.50", "Ge46": "Cl73 2.20, Cl72 2.26, Ge37 2.48, Ge39 2.49", "Cl75": "H76 1.29", "H76": "Cl75 1.29"}, "hirshfeld_charges_e": {"Ge37": 0.01, "Ge46": 0.2, "Cl75": -0.1, "H76": 0.07}, "gap_eV": {"r²SCAN+rVV10": 1.51, "HSE06-D3(BJ)": 1.87}, "dipole_e_Å": -0.49}, {"state": "the saddle", "is": "a saddle", "energy_eV": 1.49, "lengths_Å": {"Ge46–Cl75": 2.56, "Ge37–H76": 1.83, "Cl75–H76": 1.56, "Ge46–Ge37": 3.04}, "angles_deg": {"H76–Cl75–Ge46": 60, "Ge37–Ge46–Cl75": 74, "Cl75–H76–Ge37": 172, "Ge46–Ge37–H76": 47}, "imaginary_wavenumber_per_cm": 775, "stiff_vibrations_per_cm": [2090, 2110], "bonded_neighbours_Å": {"Ge37": "H76 1.83, Ge52 2.43, Ge47 2.47, Ge28 2.49, Ge46 3.04", "Ge46": "Cl72 2.19, Cl73 2.22, Cl75 2.56, Ge39 2.56, Ge37 3.04", "Cl75": "H76 1.56, Ge46 2.56", "H76": "Cl75 1.56, Ge37 1.83"}, "hirshfeld_charges_e": {"Ge37": -0.01, "Ge46": 0.27, "Cl75": -0.05, "H76": 0.0}, "gap_eV": {"r²SCAN+rVV10": 0.69, "HSE06-D3(BJ)": 1.02}, "dipole_e_Å": -0.45}, {"state": "the path's end", "is": "a minimum", "energy_eV": -0.01, "lengths_Å": {"Ge46–Cl75": 2.19, "Ge37–H76": 1.53, "Cl75–H76": 2.82, "Ge46–Ge37": 3.88}, "stiff_vibrations_per_cm": [2083, 2099, 2107], "bonded_neighbours_Å": {"Ge37": "H76 1.53, Ge52 2.41, Ge28 2.42, Ge47 2.42", "Ge46": "Cl72 2.18, Cl73 2.18, Cl75 2.19, Ge39 2.63", "Cl75": "Ge46 2.19", "H76": "Ge37 1.53"}, "hirshfeld_charges_e": {"Ge37": 0.04, "Ge46": 0.29, "Cl75": -0.1, "H76": -0.08}, "gap_eV": {"r²SCAN+rVV10": 1.04, "HSE06-D3(BJ)": 1.43}, "dipole_e_Å": -0.47}]}, "structures": {"about": "Positions in Å of the reacting groups and the atoms that hold them, with the vacuum along +z. The minima and saddles are r²SCAN+rVV10's. The slab is periodic in its plane, so two bonded atoms may be printed a cell apart.", "the path's start": "Ge28 2.03 8.05 11.72; Ge37 1.87 8.08 14.21; Ge39 3.94 4.51 14.20; Ge46 3.41 6.59 15.47; Ge47 1.96 10.41 14.91; Ge52 -0.17 6.90 14.85; Cl72 2.12 5.85 17.17; Cl73 4.87 7.46 16.85; Cl75 0.54 8.80 18.49; H76 1.21 7.77 18.09", "the saddle": "Ge28 2.05 8.07 11.72; Ge37 2.01 8.04 14.20; Ge39 3.96 4.43 14.17; Ge46 3.76 6.26 15.94; Ge47 1.88 10.43 14.80; Ge52 -0.05 6.94 14.87; Cl72 2.19 5.75 17.39; Cl73 5.56 5.84 17.16; Cl75 3.90 8.61 16.94; H76 3.13 8.37 15.61", "the path's end": "Ge28 1.97 8.09 11.58; Ge37 1.87 8.07 13.99; Ge39 4.00 4.48 14.35; Ge46 3.99 6.01 16.50; Ge47 1.99 10.33 14.83; Ge52 -0.05 6.88 14.85; Cl72 2.25 5.50 17.71; Cl73 5.68 5.43 17.75; Cl75 4.04 8.17 16.87; H76 3.11 7.24 14.37"}, "run_times": ["search for the lowest product with the learned potential PET-MAD and D3(BJ), 2 runs (74 to 76 atoms): 177 to 180 s each on 16 vCPUs (AMD EPYC).", "relaxations with the learned potential PET-MAD and D3(BJ) (74 atoms): 154 s on 8 vCPUs (AMD EPYC).", "search for the step's paths with the learned potential PET-MAD and D3(BJ) (76 atoms): 2,196 s on 16 vCPUs (Intel Xeon).", "starts for a second search with the learned potential PET-MAD and D3(BJ) (76 atoms): 164 s on 8 vCPUs (AMD EPYC).", "searches for saddles and their ends with a learned potential, and not DFT (76 atoms): 19 s on one shared H100.", "single points on a second search's paths with the learned potential PET-MAD and D3(BJ) (76 atoms): 23 s on 4 vCPUs (AMD EPYC).", "first guesses at the step's saddles with the learned potential PET-MAD and D3(BJ) (76 atoms): 116 s on 16 vCPUs (Intel Xeon).", "relaxations with a learned potential, and not DFT (76 atoms): 27 s on one shared H100.", "checks of the proposed structures with the learned potential PET-MAD and D3(BJ) (76 atoms): 17 s on 8 vCPUs (Intel Xeon).", "single points of a molecule or a capped cluster in HSE06-D3(BJ), ωB97M-V, r²SCAN+rVV10, in a triple-zeta basis, in PySCF, 4 runs (20 to 22 atoms): 179 to 277 s each on 16 vCPUs (AMD EPYC).", "single points of a molecule or a capped cluster in HSE06-D3(BJ), ωB97M-V, r²SCAN+rVV10, in a triple-zeta basis, in PySCF (2 atoms): 6 s on 8 vCPUs (AMD EPYC)."]}